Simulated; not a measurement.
{"formula": "NiPdCu2", "space_group": "P4/mmm", "property": "magnetic ground state among collinear orders", "method": {"name": "r²SCAN", "program": "dft", "known_error": "On metals of V to Ni other than oxides and halides in our tests, it told rightly whether a magnet has a net moment or is an antiferromagnet in 82 of 96, made strong magnets' net moments 14% too large on average, and gave moments to 13 of 22 that have no magnetic order. Its competing phases and elements may have used any of our builds. Put on one zero, their energies agreed within 0.13 meV per atom in nine of ten, but about one magnetic run in fifty ended in another state."}, "notes": ["The moments are spins alone, and a site's is that within a sphere whose radius is about 0.4 of its atom's shortest bond.", "Plain r²SCAN's moments in the antiferromagnetic metals that we tested were about right where the measured ones are large, but 1 to 2 μB too high where those are about 2 μB or less. Plain r²SCAN also gives moments, small or large, to many metals that have no magnetic order."], "caution": "Some of these results are doubtful; see the notes after them.", "structure": {"cell": {"a": 3.646, "c": 3.668}, "sites": [["Ni", "1a", 0, 0, 0], ["Pd", "1c", 0.5, 0.5, 0], ["Cu", "2e", 0, 0.5, 0.5]], "relaxed_in": "r²SCAN", "starting_structure": "a calculated one from the Alexandria database"}, "values": {"magnetic_order": "antiferromagnetic", "kind_of_order_is_decided_in_this_method": true, "net_moment_μB_per_formula_unit": 0.0, "site_moments_μB": {"Ni": [0.64, -0.64]}, "list_of_orders": [{"order": "the ground state's order (spins opposed in none of the Ni–Ni pairs at 3.62 Å and half at 3.66 Å)", "energy_meV_per_magnetic_atom": -6.5}, {"order": "parallel spins (0.5 μB on Ni)", "energy_meV_per_magnetic_atom": 0}, {"order": "spins opposed in all of the Ni–Ni pairs at 3.62 Å and half at 3.66 Å", "energy_meV_per_magnetic_atom": 2.6}, {"order": "spins opposed in all of the Ni–Ni pairs at 3.62 Å and all at 3.66 Å (0.4 μB on Ni)", "energy_meV_per_magnetic_atom": 2.8}]}, "ground_state": {"method": "r²SCAN", "program": "dft", "energy_above_hull_meV_per_atom": 88}, "notes_on_the_results": {"notes": ["By their coarse meshes of k-points, the list's energies can be several meV off.", "Spins are opposed in half of the Ni–Ni pairs at 3.65 Å and in none at 3.67 Å. The spins form alternating (100) layers, 3.6 Å apart.", "This is the lowest state found from seven collinear starts. The list's distances and energies, per Ni, are from rougher runs with fewer k-points, on the structure relaxed from parallel spins. With the two compared states relaxed and with the full k-points, this state lies 10.7 meV per Ni below parallel spins. The list leaves out further states, from +8.6 up.", "In its magnetic order, a distortion strains the crystal by up to 0.3%, which is averaged out in the structure that is given."]}}